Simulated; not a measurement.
{"formula": "La2Cu3Zn6", "space_group": "P-62m", "property": "relaxed structure and formation energy", "method": {"name": "r²SCAN", "program": "dft", "known_error": "On alloys and other crystals with few anions or none in our tests, it missed measured formation enthalpies by 0.05 eV per atom and volumes by 1.5% on average. Its competing phases and elements may have used any of our builds. Put on one zero, their energies agreed within 0.13 meV per atom in nine of ten, but about one magnetic run in fifty ended in another state."}, "notes": ["A learned potential took the relaxation's first steps, and DFT finished it. No distortion of lower symmetry was looked for, except any that an order of spins or orbitals brings, so the crystal may be unstable against one.", "The hull is built from a list of measured and predicted phases of these elements, in the same method. Most of those were relaxed by a learned potential and then loosely by DFT, which in a few left the potential's cell as it was.", "In our tests the cohesive energies of 22 transition metals missed by 0.4 eV per atom on average, and a compound carries its elements' errors in proportion.", "The states at the Fermi level are averaged over about 0.1 eV.", "A label such as Zn1 counts that element's sites, in the structure's order.", "The formation energy is relative to double hcp La, fcc Cu and hcp Zn.", "Our list of phases has no other structure of this formula, so none was compared."], "structure": {"cell": {"a": 7.479, "c": 4.148}, "sites": [["La", "2c", "1/3", "2/3", 0], ["Cu", "3g", 0.3817, 0, 0.5], ["Zn", "3f", 0.1942, 0, 0], ["Zn", "3g", 0.726, 0, 0.5]], "relaxed_in": "r²SCAN", "before_relaxation": {"source": "a calculated one from the Alexandria database", "space_group": "P-62m", "cell": {"a": 7.682, "c": 4.056}, "sites": [["La", "2c", "1/3", "2/3", 0], ["Cu", "3g", 0.3823, 0, 0.5], ["Zn", "3f", 0.1929, 0, 0], ["Zn", "3g", 0.7165, 0, 0.5]]}}, "values": {"formation_energy_eV_per_atom": -0.223, "energy_above_hull_meV_per_atom": 102, "cohesive_energy_eV_per_atom": 2.8, "band_gap_eV": 0.0, "states_at_fermi_level_per_eV_per_atom": 0.54, "unenhanced_sommerfeld_coefficient_mJ_per_K2_per_mol_of_atoms": 1.28, "density_g_per_cm3": 7.11, "volume_Å3_per_atom": 18.27, "magnetic_order": "none", "dimensions_of_bonding": 3, "is_polar": false, "nearest_neighbours_Å": {"Cu–Zn": 2.5, "La–Cu": 3.12}, "neighbours": {"La": "6 Cu at 3.12 Å and 9 Zn (3 at 3.15 and 6 at 3.44 Å)", "Cu": "5 Zn (2 at 2.50, 2 at 2.55 and 1 at 2.57 Å) and 4 La at 3.12 Å", "Zn1": "2 Cu at 2.50 Å, 6 Zn (2 at 2.52 and 4 at 2.76 Å) and 2 La at 3.15 Å", "Zn2": "3 Cu (2 at 2.55 and 1 at 2.57 Å), 4 Zn at 2.76 Å and 4 La at 3.44 Å"}, "lowest_mixture_of_other_formulas": [{"formula": "LaCu2Zn3", "space_group": "P6/mmm", "share_of_atoms": 0.818, "formation_energy_eV_per_atom": -0.313, "structure_is_by_analogy": true}, {"formula": "LaZn4", "space_group": "Cmcm", "share_of_atoms": 0.114, "formation_energy_eV_per_atom": -0.372, "structure_is_from": "the Materials Project"}, {"formula": "LaZn2", "space_group": "Imma", "share_of_atoms": 0.068, "formation_energy_eV_per_atom": -0.4, "structure_is_from": "the Materials Project"}], "energy_above_that_mixture_meV_per_atom": 102}, "notes_on_the_results": {"notes": ["No lower state came from starting with parallel or opposed spins."]}, "run_times": {"relaxation_and_ground_state": ["The learned potential PET-MAD, first guess at the structure, which DFT may not use (11 atoms): 12 s on 4 vCPUs (AMD EPYC).", "r²SCAN single point, 9 runs (11 atoms): from 8 s (250 k-points, light settings) to 26 s (588 k-points) on 4 vCPUs (AMD EPYC), summing to 2.4 min.", "r²SCAN single point, 3 runs (22 atoms, spin-polarised, light settings): from 18 s (5×5×5 k-mesh) to 32 s (162 k-points) on 16 vCPUs (AMD EPYC), summing to 68 s.", "r²SCAN relaxation (11 atoms, 225 k-points, 5 steps): 21 s on 16 vCPUs (Intel Xeon).", "r²SCAN single point with band energies (11 atoms, 270 k-points, bands at 120 k-points): 15 s on 16 vCPUs (AMD EPYC).", "Together these used 38 vCPU-minutes."]}}